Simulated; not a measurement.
{"formula": "Ni2PdP", "space_group": "Cmcm", "property": "plasma frequency and Fermi velocity", "method": {"name": "r²SCAN", "program": "The DFT code and BoltzTraP2 26.3.1", "known_error": "In our tests on 28 metals, its plasma frequencies missed the measured ones by 13% in the median and were mostly too high, most of all in the magnets Fe and FeSn, at 1.7 and 2.6 times the measured."}, "notes": ["BoltzTraP2 interpolated the bands from 918 irreducible k-points. The sums over the Fermi surface are at 300 K, without spin–orbit coupling. The plasma frequency is Drude's, unscreened. All electrons are taken to have one mean free path λ, which isn't calculated. Correlations that make electrons heavier are left out."], "values": {"plasma_frequency_eV": 4.37, "rms_fermi_velocity_1e5_m_per_s": 4.59, "resistivity_times_mean_free_path_1e-16_ohm_m2": 12.3, "lowest_plasma_frequency_eV": 3.69, "highest_plasma_frequency_eV": 5.35, "resistivity_times_mean_free_path_along_best_axis_1e-16_ohm_m2": 8.33, "resistivity_times_mean_free_path_along_worst_axis_1e-16_ohm_m2": 17.2}, "structure": {"cell": {"a": 3.465, "b": 8.431, "c": 6.479}, "sites": [["Ni", "8f", 0, 0.1479, 0.0542], ["Pd", "4c", 0, 0.4466, 0.25], ["P", "4c", 0, 0.7299, 0.25]], "relaxed_in": "r²SCAN", "starting_structure": "a calculated one from the Materials Project"}, "ground_state": {"method": "r²SCAN", "program": "dft", "energy_above_hull_meV_per_atom": 0, "magnetic_order": "none"}, "notes_on_the_results": {"notes": ["The plasma frequency is 5.35 eV along b, 3.87 along a and 3.69 along c, with a root mean square of 4.37. On their own k-mesh, these sums have 0.41 states per eV and atom at the Fermi level.", "The resistivity times λ is 8.33 × 10⁻¹⁶ Ω m² along b, 15.4 along a and 17.2 along c, with a harmonic mean of 12.3."]}, "run_times": {"this_property": ["r²SCAN single point with band energies (8 atoms, 480 k-points, bands at 144 k-points): 21 s on 4 vCPUs (AMD EPYC).", "r²SCAN single point with band energies, 4 runs (8 atoms, 480 k-points): from 11 s to 14 s (both of those: bands at 320 k-points) on 16 vCPUs (AMD EPYC), summing to 52 s.", "BoltzTraP2, band interpolation and Boltzmann transport, 3 runs (8 atoms, 5 bands): from 6 s (144 irreducible k-points) to 10 s (918 irreducible k-points) on 4 vCPUs (AMD EPYC), summing to 24 s.", "Together these used 17 vCPU-minutes."]}}